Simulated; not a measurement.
{"formula": "Hf3NiPdAuAl3", "space_group": "P-6", "property": "plasma frequency and Fermi velocity", "method": {"name": "r²SCAN", "program": "The DFT code and BoltzTraP2 26.3.1", "known_error": "In our tests on 28 metals, its plasma frequencies missed the measured ones by 13% in the median and were mostly too high, most of all in the magnets Fe and FeSn, at 1.7 and 2.6 times the measured."}, "notes": ["BoltzTraP2 interpolated the bands from 377 irreducible k-points. The sums over the Fermi surface are at 300 K, without spin–orbit coupling. The plasma frequency is Drude's, unscreened. All electrons are taken to have one mean free path λ, which isn't calculated. Correlations that make electrons heavier are left out."], "caution": "Some of these results are doubtful; see the notes after them.", "structure": {"cell": {"a": 6.953, "c": 3.656}, "sites": [["Hf", "3j", 0.0094, 0.4005, 0], ["Ni", "1a", 0, 0, 0], ["Pd", "1d", "1/3", "2/3", 0.5], ["Au", "1f", "2/3", "1/3", 0.5], ["Al", "3k", 0.2393, 0.2388, 0.5]], "relaxed_in": "r²SCAN", "starting_structure": "a calculated one from the Open Quantum Materials Database"}, "values": {"plasma_frequency_eV": 2.94, "rms_fermi_velocity_1e5_m_per_s": 4.45, "resistivity_times_mean_free_path_1e-16_ohm_m2": 26.3, "lowest_plasma_frequency_eV": 0.96, "highest_plasma_frequency_eV": 4.91, "resistivity_times_mean_free_path_along_best_axis_1e-16_ohm_m2": 9.54, "resistivity_times_mean_free_path_along_worst_axis_1e-16_ohm_m2": 219}, "ground_state": {"method": "r²SCAN", "program": "dft", "energy_above_hull_meV_per_atom": 24, "magnetic_order": "none"}, "notes_on_the_results": {"notes": ["The plasma frequency is 0.96 eV in the ab plane and 4.91 along c, with a root mean square of 2.94. On their own k-mesh, these sums have 0.28 states per eV and atom at the Fermi level.", "The resistivity times λ is 219 × 10⁻¹⁶ Ω m² in the ab plane and 9.54 along c, with a harmonic mean of 26.3.", "Its free electrons move almost only along one direction. Such a metal often opens a gap by a Peierls distortion, which needs a larger cell or less symmetry than the relaxation allows."]}, "run_times": {"this_property": ["r²SCAN single point with band energies (9 atoms, 396 k-points, bands at 63 k-points): 34 s on 4 vCPUs (AMD EPYC).", "r²SCAN single point with band energies, 4 runs (9 atoms, 396 k-points): from 14 s (bands at 180 k-points) to 28 s (bands at 320 k-points) on 16 vCPUs (AMD EPYC), summing to 88 s.", "BoltzTraP2, band interpolation and Boltzmann transport, 3 runs (9 atoms, 6 bands): from 3 s (180 irreducible k-points) to 4 s (377 irreducible k-points) on 4 vCPUs (Intel Xeon), summing to 11 s.", "Together these used 26 vCPU-minutes."]}}